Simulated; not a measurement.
{"formula": "Mg6Zn5In", "space_group": "P2/m", "property": "optical response and colour of a metal", "method": {"name": "r²SCAN", "program": "dft", "known_error": "In our tests on 21 metals, its reflectance near 633 nm missed the measured one by 4 percentage points in the median, but by 19 to 28 in copper, TiN and AuAl₂, and in an earlier test by 38 in VN."}, "notes": ["The spectrum is that of independent particles, without local fields or spin–orbit coupling. The free electrons' damping isn't calculated, but taken as 0.1 eV. The transitions between bands are smeared by 0.1 eV, and their lifetimes, which would smooth peaks and dips, are left out.", "A reflectance is a flat surface's at normal incidence, and the colour is that of its mirror reflection in daylight. They and ε are means over polarisations. The film is free-standing and has that mean ε, and the sunlight is AM1.5G. The sphere is far smaller than the wavelength, and a value for a range is a mean over photon energy. The dip is the lowest clear local minimum from 390 to 750 nm, and its place is only rough.", "The lowest plasmon is taken as the first energy at which ε₁ rises through zero with an ε₂ under 2, or under 5 if that zero is sharp. The strongest peak of energy loss can lie far higher. Over 8 eV ε₁ often grazes zero, so the plasmon can be many eV wide, and another zero could have counted. Its energy hasn't been tested against measurement."], "values": {"unscreened_plasma_energy_of_free_electrons_eV": 8.39, "least_unscreened_plasma_energy_over_polarisations_eV": 8.19, "polarisation_of_plasmon_and_onset": "none, as they are those of the mean ε", "lowest_plasmon_eV": 11.74, "interband_onset_eV": null, "reflectance_percent": {"450 nm": 81, "550 nm": 74, "633 nm": 84, "650 nm": 87}, "permittivity_at_633_nm": {"ε1": -22, "ε2": 10}, "dip_in_reflectance": {"wavelength_nm": 540, "reflectance_percent": 74}, "interband_ε2": {"0.5 eV": 99, "0.75 eV": 79, "1 eV": 49, "1.25 eV": 27, "1.5 eV": 13, "2 eV": 10, "3 eV": 7.3, "5 eV": 1.2}, "plasmonic_quality_−ε1/ε2_at_633_nm": 2.1, "colour_CIELAB": {"L*": 90, "a*": 5, "b*": -3, "C*": 6}, "sunlight_absorbed_by_an_opaque_piece_percent": 14, "daylight_through_a_10_nm_film_percent": 21, "width_of_hyperbolic_range_eV": 0.0, "absorption_of_a_small_sphere_in_water_um2_per_um3": {"400 to 700 nm": 8.0, "700 to 1350 nm": 0.92}, "mean_interband_ε2_from_800_to_2500_nm": 52}, "structure": {"cell": {"a": 4.557, "b": 7.053, "c": 7.178, "beta": 107.65}, "sites": [["Mg", "2i", 0, 0.2328, 0], ["Mg", "4o", 0.327, 0.2414, 0.6579], ["Zn", "1d", 0.5, 0, 0], ["Zn", "2m", 0.1693, 0, 0.3325], ["Zn", "2n", 0.1683, 0.5, 0.3334], ["In", "1e", 0.5, 0.5, 0]], "relaxed_in": "r²SCAN", "starting_structure": "a calculated one from the Alexandria database"}, "ground_state": {"method": "r²SCAN", "program": "dft", "energy_above_hull_meV_per_atom": 79, "magnetic_order": "none"}, "notes_on_the_results": {"notes": ["The free electrons' plasma energy is 8.39 eV (8.5 along b, 8.4 nearly perpendicular to the bc plane and 8.2 at 4° from c). With the transitions between bands, the lowest plasmon lies at 11.74 eV, where the mean ε₁ rises through zero and ε₂, with the free electrons' part, is 0.32.", "Up to 8 eV, the mean ε₂ of the transitions between bands has a local peak of 17 at 2.4 eV. It is already over 1 at 0.3 eV, the lowest energy that is looked at, so no onset is given. A clear window, in which it stays under 1 just above the plasmon, is looked for only where the plasmon lies under 5 eV.", "At 633 nm, depending on the polarisation, the reflectance runs from 82 to 86%, a contrast of 3 points by the unrounded values.", "The absorption of a small sphere of it in water has no strong, clear peak between 0.5 and 5 eV, but rises to 106 μm² per μm³ by 5 eV. The sphere's plasmon needs ε₁ near −3.5 and a small ε₂."]}, "run_times": {"this_property": ["r²SCAN single point with independent-particle optics (12 atoms, 280 k-points, 140-point k-mesh for the optics, 133 bands, k·p interpolation between the k-points): 65 s on 16 vCPUs (AMD EPYC)."]}}